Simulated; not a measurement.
{"material": "LaIr₂ on InGaP₂(110)", "family": "metallic compounds on III–V and II–VI semiconductors", "design": {"semiconductor": "InGaP2", "face": "(110)", "contact": "LaIr2"}, "name": "LaIr₂ on InGaP₂(110)", "semiconductor": "InGaP2", "semiconductor_face": "(110)", "contact": "LaIr2", "contact_structure": "relaxed from COD 2310884", "contact_space_group": "Fd-3m", "spin": "none, so any magnetic order is left out", "terminating_element": null, "segregated_element": null, "method": "Periodic cells of alternating semiconductor and contact, each with two interfaces and its own orientation of the contact, which takes the strain. The learned potential PET-MAD chose each cell's endings and arrangement. Our DFT code then relaxed all but the semiconductor's middle in r²SCAN (PAW, 480 eV). A barrier joins r²SCAN's Fermi level to the bulk's HSE06 band edges through the electrostatic potential in that middle, with spin–orbit coupling in the valence edge. It and the interface energy are means of the cell's two interfaces. The interface energy is against the bulk semiconductor and the strained contact, whose strain energy is the learned potential's, at the chemical potentials given, which are in the middle of any range that is left free, and against the pure element for any added atoms. That with no reservoir has each cell at the potentials that favour it least, of those that the two crystals allow with the difference between the two mixed elements held as given. A relaxation has settled once its forces are under 0.12 eV/Å and the next step promises under 0.03 eV, or once they are under 0.35 eV/Å and two steps have gained under 0.03 eV.", "check_against_measurements": {"summary": "This method failed its comparison with measurements on such contacts. Against 47 published barriers of cleanly laid contacts on III–V crystals, nearly all pure metals and two on an antimony-covered face, it was 0.30 eV off (root mean square), and 0.19 eV too low on average. The difference between two contacts on one crystal was 0.22 eV off, which is worse than the 0.17 eV of predicting none, though the difference between two semiconductors under one metal did beat that. These compounds, the ordered alloys and interface energies are unchecked. So these values are this method's, and aren't known to be a real contact's.", "properties": {}}, "notes": ["every interface is clean and at 0 K; the search lets the outer 3 to 4 Å of each crystal mix, which for a reactive metal can take up most or all of the contact, as that may be only 11 Å thick", "the search is short and can miss the lowest arrangement, and the barriers have no image lowering or band bending", "the k-mesh is shifted to leave out the zone's centre, so states at a band's very edge aren't sampled; a negative barrier means that the Fermi level lies in the band, and its size is rough", "VASP supplied the band edges' small steps from the k-mesh to the true extrema, and the spin–orbit shift", "the two mixed elements' chemical potentials differ as the energies of formation of InP and GaP do, or as nearly as the contact allows", "InGaP₂ is an ordered crystal, which stands for the alloy with equal parts"], "caution": "Some of these results are doubtful; see the notes after them.", "electron_barrier_eV": 0.59, "hole_barrier_eV": 1.15, "hse06_band_gap_eV": 1.73, "interface_energy_J_per_m2": -0.02, "interface_energy_with_no_reservoir_J_per_m2": 0.6, "values_are": "means over the cells", "cells_without_a_result": 0, "barrier_standard_error_eV": 0.14, "barrier_standard_error_is": "from these cells' scatter", "chemical_potentials_against_the_elements_eV": {"In": -0.35, "Ga": -0.64, "P": -0.35, "La": -1.18, "Ir": -0.59}, "cells": [{"contact_face": "(110)", "contact_strains_percent": [4.9, 3.9], "area_angstrom2": 45.7, "formula": "Ga13In14Ir22La14P28", "electron_barrier_eV": 0.83, "hole_barrier_eV": 0.9, "interface_energy_J_per_m2": -0.14, "rough_electron_barriers_at_the_semiconductors_upper_and_lower_faces_from_the_field_in_its_middle_eV": [0.99, 0.67], "depth_of_the_deepest_atom_whose_bonding_differs_from_the_bulks_angstrom": 3.9, "k_mesh": [6, 4, 1], "largest_force_eV_per_angstrom": 0.074, "relaxation_settled": true, "thickest_mixed_layer_angstrom": 3.4, "contact_atoms": 36, "contact_atoms_over_3.6_angstrom_from_the_semiconductors": 18, "structure_from_the_learned_potential": {"lattice_angstrom": [[0.0, 5.714, 0.0], [-8.004, 0.0, 0.0], [-1.021, 2.843, 43.281]], "species": ["Ir", "Ir", "La", "La", "Ir", "Ir", "In", "In", "La", "Ir", "P", "P", "P", "P", "Ga", "Ir", "La", "Ga", "In", "In", "P", "P", "Ga", "P", "Ga", "P", "P", "In", "P", "In", "Ga", "P", "Ga", "P", "P", "In", "P", "In", "Ga", "P", "Ga", "P", "P", "In", "P", "In", "Ga", "P", "Ga", "P", "P", "P", "In", "In", "Ga", "Ga", "P", "P", "P", "P", "In", "La", "La", "In", "Ga", "P", "P", "Ir", "Ir", "La", "La", "Ir", "Ir", "Ir", "Ir", "La", "La", "Ir", "Ir", "Ir", "Ir", "La", "La", "Ir", "Ir", "Ir", "Ir", "La", "La", "Ir", "Ir"], "cartesian_positions_angstrom": [[-1.255, 3.799, -16.0], [-1.183, 1.03, -15.962], [-4.087, 2.453, -15.983], [-6.15, 5.472, -15.988], [-7.205, 2.684, -14.637], [-3.038, 5.243, -14.509], [-0.411, 5.028, -13.667], [-5.29, 3.957, -13.271], [-2.031, 2.412, -13.054], [-4.898, 1.07, -12.944], [-7.17, 1.372, -12.775], [-3.138, 5.52, -12.204], [-0.649, 4.179, -11.114], [-4.714, 2.718, -11.037], [-7.705, 2.167, -10.42], [-2.928, 4.222, -10.326], [-5.932, 5.428, -10.216], [-1.242, 5.912, -9.417], [-1.967, 2.728, -8.152], [-6.036, 2.714, -8.12], [-4.076, 4.389, -8.132], [0.002, 4.458, -7.899], [-4.002, 0.0, -6.003], [-6.003, 1.308, -6.003], [0.0, 0.0, -6.003], [-2.001, 1.308, -6.003], [-4.002, 4.406, -4.002], [-6.003, 2.857, -4.002], [0.0, 4.406, -4.002], [-2.001, 2.857, -4.002], [-4.002, 0.0, -2.001], [-6.003, 1.308, -2.001], [0.0, 0.0, -2.001], [-2.001, 1.308, -2.001], [-4.002, 4.406, 0.0], [-6.003, 2.857, 0.0], [0.0, 4.406, 0.0], [-2.001, 2.857, 0.0], [-4.002, 0.0, 2.001], [-6.003, 1.308, 2.001], [0.0, 0.0, 2.001], [-2.001, 1.308, 2.001], [-4.002, 4.406, 4.002], [-6.003, 2.857, 4.002], [0.0, 4.406, 4.002], [-2.001, 2.857, 4.002], [-4.002, 0.0, 6.003], [-6.003, 1.308, 6.003], [0.0, 0.0, 6.003], [-2.001, 1.308, 6.003], [-4.009, 4.378, 7.951], [-8.007, 4.401, 7.996], [-1.997, 2.85, 8.027], [-6.019, 2.836, 8.035], [-4.078, 5.7, 9.896], [-7.923, 5.699, 9.982], [-1.996, 1.228, 10.024], [-6.005, 1.359, 10.083], [-4.208, 4.411, 11.856], [-0.044, 4.379, 11.97], [-2.146, 2.815, 11.99], [-5.912, 2.375, 12.815], [-2.322, 5.562, 13.685], [-6.857, 5.148, 14.176], [-1.271, 2.57, 14.612], [-3.994, 2.412, 15.751], [-0.625, 5.296, 16.06], [-2.313, 3.866, 16.564], [-2.251, 1.075, 16.606], [-5.028, 5.295, 16.83], [-7.192, 2.444, 16.851], [-4.345, 2.437, 18.089], [-0.039, 5.296, 18.189], [-6.178, 1.004, 19.461], [-6.178, 3.874, 19.466], [-1.305, 2.449, 19.471], [-3.157, 5.304, 19.525], [-0.227, 5.282, 20.804], [-4.165, 2.441, 20.759], [-2.185, 3.853, 22.068], [-2.188, 1.021, 22.071], [-7.168, 2.44, 22.102], [-5.265, 5.297, 22.108], [-4.209, 2.429, 23.407], [-0.195, 5.315, 23.429], [-6.193, 1.017, 24.728], [-6.199, 3.878, 24.714], [-3.153, 5.272, 24.66], [-1.276, 2.413, 24.728], [-0.179, 5.27, 26.038], [-4.217, 2.419, 26.049]]}, "structure_relaxed_in_r2scan": {"lattice_angstrom": [[0.0, 5.714, 0.0], [-8.004, 0.0, 0.0], [-0.967, 2.851, 43.308]], "species": ["Ir", "Ir", "La", "La", "Ir", "Ir", "In", "In", "La", "Ir", "P", "P", "P", "P", "Ga", "Ir", "La", "Ga", "In", "In", "P", "P", "Ga", "P", "Ga", "P", "P", "In", "P", "In", "Ga", "P", "Ga", "P", "P", "In", "P", "In", "Ga", "P", "Ga", "P", "P", "In", "P", "In", "Ga", "P", "Ga", "P", "P", "P", "In", "In", "Ga", "Ga", "P", "P", "P", "P", "In", "La", "La", "In", "Ga", "P", "P", "Ir", "Ir", "La", "La", "Ir", "Ir", "Ir", "Ir", "La", "La", "Ir", "Ir", "Ir", "Ir", "La", "La", "Ir", "Ir", "Ir", "Ir", "La", "La", "Ir", "Ir"], "cartesian_positions_angstrom": [[-1.311, 3.796, -16.036], [-1.252, 1.035, -15.972], [-4.122, 2.44, -15.976], [-6.182, 5.462, -15.957], [-7.251, 2.682, -14.7], [-3.069, 5.226, -14.529], [-0.445, 5.003, -13.642], [-5.333, 3.912, -13.263], [-2.08, 2.364, -12.976], [-4.986, 1.004, -12.991], [-7.258, 1.39, -12.803], [-3.156, 5.525, -12.232], [-0.648, 4.181, -11.095], [-4.705, 2.688, -11.029], [-7.709, 2.162, -10.427], [-2.946, 4.19, -10.353], [-5.846, 5.4, -10.233], [-1.225, 5.906, -9.45], [-1.976, 2.729, -8.15], [-6.044, 2.752, -8.101], [-4.03, 4.411, -8.113], [-0.01, 4.462, -7.904], [-4.002, 0.0, -6.003], [-6.003, 1.308, -6.003], [0.0, 0.0, -6.003], [-2.001, 1.308, -6.003], [-4.002, 4.406, -4.002], [-6.003, 2.857, -4.002], [0.0, 4.406, -4.002], [-2.001, 2.857, -4.002], [-4.002, 0.0, -2.001], [-6.003, 1.308, -2.001], [0.0, 0.0, -2.001], [-2.001, 1.308, -2.001], [-4.002, 4.406, 0.0], [-6.003, 2.857, 0.0], [0.0, 4.406, 0.0], [-2.001, 2.857, 0.0], [-4.002, 0.0, 2.001], [-6.003, 1.308, 2.001], [0.0, 0.0, 2.001], [-2.001, 1.308, 2.001], [-4.002, 4.406, 4.002], [-6.003, 2.857, 4.002], [0.0, 4.406, 4.002], [-2.001, 2.857, 4.002], [-4.002, 0.0, 6.003], [-6.003, 1.308, 6.003], [0.0, 0.0, 6.003], [-2.001, 1.308, 6.003], [-4.017, 4.38, 7.948], [-8.016, 4.398, 7.99], [-2.008, 2.853, 8.022], [-6.025, 2.84, 8.035], [-4.089, 5.704, 9.9], [-7.956, 5.709, 9.976], [-2.021, 1.247, 10.005], [-6.026, 1.356, 10.075], [-4.187, 4.404, 11.851], [-0.048, 4.436, 11.996], [-2.117, 2.804, 11.999], [-5.943, 2.381, 12.792], [-2.372, 5.551, 13.721], [-6.838, 5.169, 14.207], [-1.207, 2.535, 14.699], [-3.973, 2.408, 15.818], [-0.634, 5.284, 16.067], [-2.295, 3.847, 16.631], [-2.252, 1.058, 16.667], [-5.039, 5.264, 16.857], [-7.129, 2.399, 16.878], [-4.368, 2.433, 18.137], [-0.014, 5.267, 18.201], [-6.172, 0.982, 19.524], [-6.164, 3.871, 19.529], [-1.271, 2.453, 19.442], [-3.098, 5.312, 19.491], [-0.24, 5.299, 20.801], [-4.134, 2.444, 20.775], [-2.166, 3.837, 22.116], [-2.163, 1.038, 22.105], [-7.192, 2.458, 22.128], [-5.194, 5.308, 22.107], [-4.216, 2.422, 23.409], [-0.211, 5.342, 23.437], [-6.17, 0.988, 24.726], [-6.18, 3.894, 24.707], [-3.183, 5.265, 24.698], [-1.261, 2.398, 24.764], [-0.166, 5.235, 26.027], [-4.264, 2.443, 26.07]]}}, {"contact_face": "(100)", "contact_strains_percent": [3.9, -1.1], "area_angstrom2": 91.5, "formula": "Ga24In23Ir40La23P52", "electron_barrier_eV": 0.57, "hole_barrier_eV": 1.17, "interface_energy_J_per_m2": 0.04, "rough_electron_barriers_at_the_semiconductors_upper_and_lower_faces_from_the_field_in_its_middle_eV": [0.43, 0.7], "k_mesh": [4, 2, 1], "largest_force_eV_per_angstrom": 0.102, "relaxation_settled": true, "thickest_mixed_layer_angstrom": 2.7, "contact_atoms": 63, "contact_atoms_over_3.6_angstrom_from_the_semiconductors": 30, "structure_from_the_learned_potential": {"lattice_angstrom": [[-8.004, 0.0, 0.0], [-4.002, -11.427, 0.0], [-3.22, -0.405, 38.104]], "species": ["La", "La", "La", "Ir", "Ir", "Ir", "Ir", "Ir", "Ir", "P", "La", "La", "P", "Ir", "Ir", "Ir", "P", "P", "La", "Ir", "La", "P", "P", "Ga", "Ga", "P", "P", "Ga", "Ga", "In", "In", "In", "P", "P", "In", "P", "P", "Ga", "P", "Ga", "P", "Ga", "P", "Ga", "P", "P", "In", "P", "In", "P", "In", "P", "In", "Ga", "P", "Ga", "P", "Ga", "P", "Ga", "P", "P", "In", "P", "In", "P", "In", "P", "In", "Ga", "P", "Ga", "P", "Ga", "P", "Ga", "P", "P", "In", "P", "In", "P", "In", "P", "In", "Ga", "P", "Ga", "P", "Ga", "P", "Ga", "P", "P", "P", "P", "In", "P", "In", "In", "In", "Ga", "Ga", "P", "Ga", "P", "Ga", "P", "P", "La", "In", "P", "In", "La", "In", "P", "P", "La", "La", "Ir", "P", "Ir", "Ir", "Ir", "Ir", "Ir", "La", "La", "La", "Ir", "Ir", "Ir", "Ir", "Ir", "Ir", "La", "La", "La", "Ir", "Ir", "Ir", "Ir", "Ir", "Ir", "La", "La", "La", "Ir", "Ir", "Ir", "Ir", "Ir", "Ir", "La", "La", "La", "Ir", "Ir", "Ir", "Ir", "Ir", "Ir"], "cartesian_positions_angstrom": [[-0.602, -0.564, -15.371], [-8.664, -7.925, -15.203], [-4.927, -4.182, -14.848], [-3.71, -9.059, -14.439], [-9.605, -10.726, -14.414], [-1.768, -3.302, -14.209], [-5.608, -7.104, -14.162], [-7.832, -5.405, -13.992], [-3.664, -1.342, -14.154], [-5.946, -1.412, -13.62], [-6.88, -10.076, -13.062], [-2.768, -6.162, -12.938], [-1.757, -1.356, -12.729], [-7.68, 0.029, -12.597], [-9.744, -9.023, -12.286], [-5.583, -5.317, -12.179], [-4.013, -9.116, -12.236], [-8.009, -7.294, -12.049], [-7.873, -3.293, -11.995], [-5.699, -7.944, -11.442], [-4.002, -2.724, -11.373], [-2.085, -4.587, -10.141], [-9.779, -9.976, -10.153], [-7.886, 0.164, -10.088], [-4.306, -6.063, -10.04], [-5.876, -9.812, -9.98], [-6.15, -4.522, -9.939], [-8.119, -5.956, -9.948], [-7.8, -11.162, -9.835], [-1.924, -2.976, -8.098], [-10.034, -8.604, -8.034], [-6.016, -2.81, -8.004], [-8.015, -1.268, -8.103], [-3.908, -1.338, -8.069], [-6.034, -8.485, -7.886], [-3.999, -7.04, -7.93], [-8.069, -7.054, -7.905], [-8.004, -5.714, -6.003], [-10.005, -10.119, -6.003], [-4.002, -5.714, -6.003], [-6.003, -10.119, -6.003], [-4.002, 0.0, -6.003], [-6.003, -4.406, -6.003], [0.0, 0.0, -6.003], [-2.001, -4.406, -6.003], [-8.004, -7.021, -4.002], [-10.005, -8.57, -4.002], [-4.002, -7.021, -4.002], [-6.003, -8.57, -4.002], [-4.002, -1.308, -4.002], [-6.003, -2.857, -4.002], [-8.004, -1.308, -4.002], [-2.001, -2.857, -4.002], [-8.004, -5.714, -2.001], [-10.005, -10.119, -2.001], [-4.002, -5.714, -2.001], [-6.003, -10.119, -2.001], [-4.002, 0.0, -2.001], [-6.003, -4.406, -2.001], [0.0, 0.0, -2.001], [-2.001, -4.406, -2.001], [-8.004, -7.021, 0.0], [-10.005, -8.57, 0.0], [-4.002, -7.021, 0.0], [-6.003, -8.57, 0.0], [-4.002, -1.308, 0.0], [-6.003, -2.857, 0.0], [-8.004, -1.308, 0.0], [-2.001, -2.857, 0.0], [-8.004, -5.714, 2.001], [-10.005, -10.119, 2.001], [-4.002, -5.714, 2.001], [-6.003, -10.119, 2.001], [-4.002, 0.0, 2.001], [-6.003, -4.406, 2.001], [0.0, 0.0, 2.001], [-2.001, -4.406, 2.001], [-8.004, -7.021, 4.002], [-10.005, -8.57, 4.002], [-4.002, -7.021, 4.002], [-6.003, -8.57, 4.002], [-4.002, -1.308, 4.002], [-6.003, -2.857, 4.002], [-8.004, -1.308, 4.002], [-2.001, -2.857, 4.002], [-8.004, -5.714, 6.003], [-10.005, -10.119, 6.003], [-4.002, -5.714, 6.003], [-6.003, -10.119, 6.003], [-4.002, 0.0, 6.003], [-6.003, -4.406, 6.003], [0.0, 0.0, 6.003], [-2.001, -4.406, 6.003], [-4.016, -7.085, 7.949], [-4.015, -1.25, 7.998], [-7.994, -1.312, 7.993], [-2.027, -2.764, 7.911], [-8.012, -7.05, 8.074], [-5.975, -2.822, 7.988], [-10.022, -8.655, 8.062], [-6.016, -8.657, 8.068], [-4.066, -5.408, 9.527], [-7.974, -5.534, 9.924], [-2.002, -4.245, 9.985], [-8.041, -0.146, 10.054], [-9.99, -10.266, 10.075], [-3.857, -0.353, 10.235], [-5.936, -4.188, 10.142], [-5.979, -10.191, 10.132], [-7.951, -8.51, 11.3], [-2.575, -2.31, 11.94], [-7.955, -1.283, 12.198], [-10.986, -9.281, 12.326], [-2.727, -5.635, 12.498], [-7.216, -5.569, 12.491], [-5.169, -7.433, 12.686], [-4.842, 0.064, 12.997], [-5.686, -2.834, 13.116], [-5.909, -10.611, 13.333], [-6.974, -0.065, 14.014], [-9.083, -7.316, 14.068], [-0.939, -1.905, 14.288], [-6.832, -7.721, 14.271], [-3.01, -3.622, 14.384], [-4.98, -5.652, 14.351], [-8.846, -9.57, 14.363], [-8.078, -4.601, 15.359], [-3.801, -8.425, 15.366], [-3.853, -1.04, 15.551], [-6.944, -1.876, 16.165], [-0.884, 0.058, 16.175], [-2.987, -5.582, 16.236], [-5.03, -3.783, 16.24], [-6.862, -9.522, 16.265], [-8.948, -7.52, 16.326], [-9.928, -10.465, 17.188], [-5.977, -6.597, 17.202], [-1.934, -2.858, 17.395], [-6.952, -3.72, 18.183], [-2.875, 0.038, 18.178], [-2.917, -7.533, 18.182], [-4.964, -1.877, 18.218], [-4.879, -9.45, 18.096], [-8.929, -5.646, 18.201], [-7.887, -0.906, 19.103], [-7.932, -8.518, 19.161], [-4.001, -4.758, 19.189], [-2.937, -1.916, 20.082], [-10.9, -9.448, 20.02], [-6.958, -5.659, 20.095], [-8.926, -3.75, 20.158], [-4.922, 0.073, 20.01], [-4.939, -7.538, 20.062], [-5.827, -10.378, 20.892], [-9.893, -6.524, 21.08], [-6.037, -2.87, 21.105], [-2.936, -3.926, 22.085], [-6.878, 0.158, 21.952], [-6.996, -7.424, 22.064], [-1.014, -1.936, 22.101], [-8.972, -9.5, 22.018], [-5.051, -5.685, 22.15]]}, "structure_relaxed_in_r2scan": {"lattice_angstrom": [[-8.004, 0.0, 0.0], [-4.002, -11.427, 0.0], [-2.854, -0.678, 38.147]], "species": ["La", "La", "La", "Ir", "Ir", "Ir", "Ir", "Ir", "Ir", "P", "La", "La", "P", "Ir", "Ir", "Ir", "P", "P", "La", "Ir", "La", "P", "P", "Ga", "Ga", "P", "P", "Ga", "Ga", "In", "In", "In", "P", "P", "In", "P", "P", "Ga", "P", "Ga", "P", "Ga", "P", "Ga", "P", "P", "In", "P", "In", "P", "In", "P", "In", "Ga", "P", "Ga", "P", "Ga", "P", "Ga", "P", "P", "In", "P", "In", "P", "In", "P", "In", "Ga", "P", "Ga", "P", "Ga", "P", "Ga", "P", "P", "In", "P", "In", "P", "In", "P", "In", "Ga", "P", "Ga", "P", "Ga", "P", "Ga", "P", "P", "P", "P", "In", "P", "In", "In", "In", "Ga", "Ga", "P", "Ga", "P", "Ga", "P", "P", "La", "In", "P", "In", "La", "In", "P", "P", "La", "La", "Ir", "P", "Ir", "Ir", "Ir", "Ir", "Ir", "La", "La", "La", "Ir", "Ir", "Ir", "Ir", "Ir", "Ir", "La", "La", "La", "Ir", "Ir", "Ir", "Ir", "Ir", "Ir", "La", "La", "La", "Ir", "Ir", "Ir", "Ir", "Ir", "Ir", "La", "La", "La", "Ir", "Ir", "Ir", "Ir", "Ir", "Ir"], "cartesian_positions_angstrom": [[-1.027, -0.238, -15.312], [-9.044, -7.75, -15.255], [-5.266, -3.901, -14.886], [-4.152, -8.708, -14.413], [-9.976, -10.506, -14.382], [-2.079, -2.977, -14.258], [-6.025, -6.991, -14.201], [-8.198, -4.887, -14.197], [-4.049, -1.022, -14.13], [-6.324, -1.215, -13.58], [-7.061, -9.687, -12.947], [-2.974, -5.85, -13.05], [-2.172, -1.153, -12.657], [-7.998, 0.244, -12.578], [-9.086, -8.026, -11.613], [-5.906, -5.138, -12.243], [-2.716, -9.163, -12.676], [-7.753, -6.567, -12.724], [-8.149, -3.024, -11.863], [-4.642, -8.355, -11.763], [-4.292, -2.588, -11.287], [-2.272, -4.56, -10.212], [-9.477, -9.81, -10.045], [-7.551, 0.192, -10.102], [-4.453, -6.293, -10.213], [-5.437, -9.743, -10.114], [-6.314, -4.654, -9.986], [-8.386, -6.1, -9.988], [-7.46, -10.995, -9.768], [-1.929, -2.964, -8.142], [-10.056, -8.551, -7.943], [-5.993, -2.89, -8.063], [-7.939, -1.27, -8.122], [-3.885, -1.292, -8.114], [-6.034, -8.545, -7.953], [-4.042, -7.019, -7.956], [-8.056, -7.058, -7.86], [-8.004, -5.714, -6.003], [-10.005, -10.119, -6.003], [-4.002, -5.714, -6.003], [-6.003, -10.119, -6.003], [-4.002, 0.0, -6.003], [-6.003, -4.406, -6.003], [0.0, 0.0, -6.003], [-2.001, -4.406, -6.003], [-8.004, -7.021, -4.002], [-10.005, -8.57, -4.002], [-4.002, -7.021, -4.002], [-6.003, -8.57, -4.002], [-4.002, -1.308, -4.002], [-6.003, -2.857, -4.002], [-8.004, -1.308, -4.002], [-2.001, -2.857, -4.002], [-8.004, -5.714, -2.001], [-10.005, -10.119, -2.001], [-4.002, -5.714, -2.001], [-6.003, -10.119, -2.001], [-4.002, 0.0, -2.001], [-6.003, -4.406, -2.001], [0.0, 0.0, -2.001], [-2.001, -4.406, -2.001], [-8.004, -7.021, 0.0], [-10.005, -8.57, 0.0], [-4.002, -7.021, 0.0], [-6.003, -8.57, 0.0], [-4.002, -1.308, 0.0], [-6.003, -2.857, 0.0], [-8.004, -1.308, 0.0], [-2.001, -2.857, 0.0], [-8.004, -5.714, 2.001], [-10.005, -10.119, 2.001], [-4.002, -5.714, 2.001], [-6.003, -10.119, 2.001], [-4.002, 0.0, 2.001], [-6.003, -4.406, 2.001], [0.0, 0.0, 2.001], [-2.001, -4.406, 2.001], [-8.004, -7.021, 4.002], [-10.005, -8.57, 4.002], [-4.002, -7.021, 4.002], [-6.003, -8.57, 4.002], [-4.002, -1.308, 4.002], [-6.003, -2.857, 4.002], [-8.004, -1.308, 4.002], [-2.001, -2.857, 4.002], [-8.004, -5.714, 6.003], [-10.005, -10.119, 6.003], [-4.002, -5.714, 6.003], [-6.003, -10.119, 6.003], [-4.002, 0.0, 6.003], [-6.003, -4.406, 6.003], [0.0, 0.0, 6.003], [-2.001, -4.406, 6.003], [-4.033, -7.08, 7.944], [-4.001, -1.242, 8.0], [-7.991, -1.319, 7.992], [-2.029, -2.783, 7.94], [-8.002, -7.046, 8.046], [-5.958, -2.815, 7.996], [-10.021, -8.63, 8.069], [-6.028, -8.684, 8.103], [-4.082, -5.354, 9.477], [-7.963, -5.566, 9.931], [-2.013, -4.26, 10.019], [-7.978, -0.133, 10.067], [-9.962, -10.24, 10.058], [-3.818, -0.402, 10.308], [-5.949, -4.183, 10.158], [-5.939, -10.206, 10.193], [-7.922, -8.53, 11.332], [-2.512, -2.306, 12.017], [-7.972, -1.231, 12.23], [-10.987, -9.292, 12.346], [-2.772, -5.647, 12.519], [-7.289, -5.509, 12.515], [-5.255, -7.354, 12.713], [-4.812, 0.106, 12.956], [-5.69, -2.781, 13.062], [-5.898, -10.581, 13.451], [-6.962, -0.041, 14.077], [-9.133, -7.339, 14.058], [-0.908, -1.924, 14.358], [-6.886, -7.686, 14.327], [-3.067, -3.638, 14.43], [-4.951, -5.69, 14.444], [-8.871, -9.57, 14.432], [-8.109, -4.582, 15.385], [-3.802, -8.404, 15.376], [-3.917, -1.021, 15.524], [-6.926, -1.825, 16.224], [-0.898, 0.116, 16.201], [-2.991, -5.537, 16.325], [-5.063, -3.733, 16.263], [-6.903, -9.48, 16.312], [-8.967, -7.495, 16.353], [-9.927, -10.43, 17.193], [-6.009, -6.564, 17.208], [-1.928, -2.79, 17.35], [-6.997, -3.676, 18.212], [-2.886, 0.041, 18.164], [-2.954, -7.525, 18.185], [-4.981, -1.862, 18.248], [-4.903, -9.42, 18.118], [-8.945, -5.628, 18.246], [-7.903, -0.838, 19.127], [-7.906, -8.513, 19.136], [-4.0, -4.672, 19.167], [-2.915, -1.824, 20.097], [-10.933, -9.422, 20.058], [-6.98, -5.635, 20.116], [-8.91, -3.691, 20.154], [-4.942, 0.074, 20.048], [-4.94, -7.496, 20.074], [-5.866, -10.415, 20.984], [-9.901, -6.537, 21.048], [-6.059, -2.808, 21.14], [-3.0, -3.803, 21.96], [-6.865, 0.149, 21.996], [-6.912, -7.486, 22.009], [-1.026, -1.946, 22.144], [-8.991, -9.429, 21.917], [-5.017, -5.659, 22.087]]}}, {"contact_face": "(100)", "contact_strains_percent": [4.9, -2.0], "area_angstrom2": 91.5, "formula": "Ga26In25Ir42La27P54", "electron_barrier_eV": 0.36, "hole_barrier_eV": 1.37, "interface_energy_J_per_m2": 0.03, "rough_electron_barriers_at_the_semiconductors_upper_and_lower_faces_from_the_field_in_its_middle_eV": [0.24, 0.49], "k_mesh": [6, 2, 1], "largest_force_eV_per_angstrom": 0.087, "relaxation_settled": true, "thickest_mixed_layer_angstrom": 1.5, "contact_atoms": 69, "contact_atoms_over_3.6_angstrom_from_the_semiconductors": 42, "structure_from_the_learned_potential": {"lattice_angstrom": [[0.0, 5.714, 0.0], [-16.008, 0.0, 0.0], [-1.65, 2.457, 41.619]], "species": ["Ir", "Ir", "Ir", "Ir", "Ir", "Ir", "La", "La", "La", "Ir", "Ir", "Ir", "Ir", "Ir", "Ir", "La", "La", "P", "P", "P", "Ga", "La", "Ga", "La", "In", "In", "P", "P", "In", "In", "P", "P", "P", "P", "P", "P", "Ga", "Ga", "Ga", "Ga", "In", "In", "In", "In", "P", "P", "P", "P", "Ga", "P", "Ga", "P", "Ga", "P", "Ga", "P", "P", "In", "P", "In", "P", "In", "P", "In", "Ga", "P", "Ga", "P", "Ga", "P", "Ga", "P", "P", "In", "P", "In", "P", "In", "P", "In", "Ga", "P", "Ga", "P", "Ga", "P", "Ga", "P", "P", "In", "P", "In", "P", "In", "P", "In", "Ga", "P", "Ga", "P", "Ga", "P", "Ga", "P", "P", "In", "P", "P", "In", "In", "P", "In", "Ga", "Ga", "Ga", "Ga", "P", "P", "P", "P", "La", "La", "In", "P", "P", "P", "La", "La", "La", "Ir", "Ir", "Ir", "Ir", "Ir", "Ir", "La", "La", "La", "Ir", "Ir", "Ir", "Ir", "Ir", "Ir", "La", "La", "La", "Ir", "Ir", "Ir", "Ir", "Ir", "Ir", "La", "La", "La", "Ir", "Ir", "Ir", "Ir", "Ir", "Ir", "La", "La", "La", "Ir", "Ir", "Ir", "Ir", "Ir", "Ir", "La", "La", "La"], "cartesian_positions_angstrom": [[-4.213, 5.141, -18.238], [-12.205, 5.224, -17.968], [-1.526, 5.15, -18.262], [-14.914, 5.229, -18.063], [-9.516, 5.161, -17.841], [-6.834, 5.148, -17.894], [-11.016, 2.318, -17.169], [-5.434, 2.291, -17.259], [-0.236, 2.292, -17.234], [-2.846, 0.854, -16.461], [-2.827, 3.667, -16.449], [-13.702, 0.987, -16.142], [-13.717, 4.006, -16.079], [-8.088, 3.732, -15.833], [-8.054, 0.812, -15.757], [-10.924, 5.121, -15.228], [-4.994, 5.158, -15.009], [-9.621, 2.251, -14.638], [-6.528, 2.302, -14.609], [-14.583, 2.53, -14.595], [-2.53, 2.194, -14.508], [-0.885, 5.028, -14.961], [-8.012, 5.124, -13.805], [-13.896, 5.685, -13.426], [-5.958, 2.841, -12.111], [-9.887, 2.682, -12.12], [-4.001, 4.498, -12.109], [-11.853, 4.324, -11.988], [-2.06, 2.803, -12.056], [-14.051, 2.901, -11.884], [-0.072, 4.457, -11.921], [-7.995, 4.352, -11.683], [-5.978, 1.331, -10.062], [-10.0, 1.296, -10.016], [-13.98, 1.182, -10.048], [-2.03, 1.313, -10.019], [-4.021, 5.666, -10.048], [-11.921, 5.617, -9.989], [-0.073, 5.699, -9.936], [-7.976, 5.794, -9.848], [-14.004, 2.827, -8.023], [-5.969, 2.853, -8.018], [-9.996, 2.862, -8.003], [-2.028, 2.853, -8.004], [-4.001, 4.428, -8.012], [-12.008, 4.382, -7.986], [-7.985, 4.395, -7.959], [-16.007, 4.379, -7.983], [-12.006, 0.0, -6.003], [-14.007, 1.308, -6.003], [-8.004, 0.0, -6.003], [-10.005, 1.308, -6.003], [-4.002, 0.0, -6.003], [-6.003, 1.308, -6.003], [0.0, 0.0, -6.003], [-2.001, 1.308, -6.003], [-12.006, 4.406, -4.002], [-14.007, 2.857, -4.002], [-8.004, 4.406, -4.002], [-10.005, 2.857, -4.002], [-4.002, 4.406, -4.002], [-6.003, 2.857, -4.002], [0.0, 4.406, -4.002], [-2.001, 2.857, -4.002], [-12.006, 0.0, -2.001], [-14.007, 1.308, -2.001], [-8.004, 0.0, -2.001], [-10.005, 1.308, -2.001], [-4.002, 0.0, -2.001], [-6.003, 1.308, -2.001], [0.0, 0.0, -2.001], [-2.001, 1.308, -2.001], [-12.006, 4.406, 0.0], [-14.007, 2.857, 0.0], [-8.004, 4.406, 0.0], [-10.005, 2.857, 0.0], [-4.002, 4.406, 0.0], [-6.003, 2.857, 0.0], [0.0, 4.406, 0.0], [-2.001, 2.857, 0.0], [-12.006, 0.0, 2.001], [-14.007, 1.308, 2.001], [-8.004, 0.0, 2.001], [-10.005, 1.308, 2.001], [-4.002, 0.0, 2.001], [-6.003, 1.308, 2.001], [0.0, 0.0, 2.001], [-2.001, 1.308, 2.001], [-12.006, 4.406, 4.002], [-14.007, 2.857, 4.002], [-8.004, 4.406, 4.002], [-10.005, 2.857, 4.002], [-4.002, 4.406, 4.002], [-6.003, 2.857, 4.002], [0.0, 4.406, 4.002], [-2.001, 2.857, 4.002], [-12.006, 0.0, 6.003], [-14.007, 1.308, 6.003], [-8.004, 0.0, 6.003], [-10.005, 1.308, 6.003], [-4.002, 0.0, 6.003], [-6.003, 1.308, 6.003], [0.0, 0.0, 6.003], [-2.001, 1.308, 6.003], [-4.0, 4.413, 7.972], [-10.011, 2.98, 7.903], [-16.006, 4.455, 8.068], [-7.969, 4.468, 8.093], [-5.996, 2.787, 7.982], [-14.025, 2.798, 7.991], [-12.045, 4.482, 8.104], [-1.981, 2.866, 8.006], [-3.788, 5.856, 9.829], [-0.308, 5.87, 10.011], [-8.194, 5.929, 10.08], [-11.773, 5.971, 10.099], [-9.972, 1.679, 10.042], [-5.934, 1.308, 10.146], [-14.069, 1.361, 10.165], [-2.069, 1.669, 10.213], [-13.907, 4.196, 11.035], [-6.101, 4.085, 11.039], [-3.062, 4.361, 12.014], [-0.483, 4.666, 12.389], [-11.596, 4.95, 12.474], [-8.304, 4.946, 12.505], [-9.89, 2.125, 12.936], [-15.436, 1.765, 12.99], [-4.432, 1.561, 13.026], [-7.178, 3.36, 13.876], [-12.559, 3.353, 13.885], [-12.516, 0.64, 13.991], [-7.23, 0.582, 13.994], [-1.806, 0.304, 14.053], [-1.809, 3.213, 14.106], [-4.574, 4.577, 15.03], [-15.05, 4.692, 15.034], [-9.903, 4.905, 15.044], [-3.205, 1.755, 15.825], [-5.836, 1.913, 15.819], [-13.872, 1.957, 15.862], [-8.534, 2.007, 15.856], [-11.206, 2.013, 15.87], [-0.477, 1.82, 15.921], [-1.816, 4.698, 16.87], [-12.498, 4.84, 16.967], [-7.223, 4.809, 16.89], [-15.1, 0.488, 17.841], [-9.883, 0.57, 17.817], [-4.564, 0.47, 17.777], [-15.13, 3.33, 17.85], [-9.888, 3.404, 17.806], [-4.535, 3.309, 17.79], [-1.812, 1.868, 18.686], [-12.487, 1.979, 18.801], [-7.272, 1.94, 18.724], [-0.487, 4.771, 19.67], [-11.174, 4.833, 19.8], [-5.904, 4.754, 19.67], [-13.825, 4.791, 19.805], [-8.567, 4.798, 19.725], [-3.155, 4.758, 19.626], [-15.148, 1.96, 20.72], [-9.88, 1.939, 20.818], [-4.541, 1.899, 20.562], [-12.461, 3.38, 21.751], [-7.29, 3.328, 21.607], [-1.812, 3.338, 21.536], [-12.484, 0.533, 21.754], [-7.285, 0.484, 21.609], [-1.789, 0.497, 21.55], [-15.231, 4.846, 22.518], [-9.873, 4.776, 22.72], [-4.508, 4.756, 22.28]]}, "structure_relaxed_in_r2scan": {"lattice_angstrom": [[0.0, 5.714, 0.0], [-16.008, 0.0, 0.0], [-1.661, 2.452, 41.612]], "species": ["Ir", "Ir", "Ir", "Ir", "Ir", "Ir", "La", "La", "La", "Ir", "Ir", "Ir", "Ir", "Ir", "Ir", "La", "La", "P", "P", "P", "Ga", "La", "Ga", "La", "In", "In", "P", "P", "In", "In", "P", "P", "P", "P", "P", "P", "Ga", "Ga", "Ga", "Ga", "In", "In", "In", "In", "P", "P", "P", "P", "Ga", "P", "Ga", "P", "Ga", "P", "Ga", "P", "P", "In", "P", "In", "P", "In", "P", "In", "Ga", "P", "Ga", "P", "Ga", "P", "Ga", "P", "P", "In", "P", "In", "P", "In", "P", "In", "Ga", "P", "Ga", "P", "Ga", "P", "Ga", "P", "P", "In", "P", "In", "P", "In", "P", "In", "Ga", "P", "Ga", "P", "Ga", "P", "Ga", "P", "P", "In", "P", "P", "In", "In", "P", "In", "Ga", "Ga", "Ga", "Ga", "P", "P", "P", "P", "La", "La", "In", "P", "P", "P", "La", "La", "La", "Ir", "Ir", "Ir", "Ir", "Ir", "Ir", "La", "La", "La", "Ir", "Ir", "Ir", "Ir", "Ir", "Ir", "La", "La", "La", "Ir", "Ir", "Ir", "Ir", "Ir", "Ir", "La", "La", "La", "Ir", "Ir", "Ir", "Ir", "Ir", "Ir", "La", "La", "La", "Ir", "Ir", "Ir", "Ir", "Ir", "Ir", "La", "La", "La"], "cartesian_positions_angstrom": [[-4.21, 5.143, -18.207], [-12.19, 5.218, -18.02], [-1.518, 5.157, -18.252], [-14.891, 5.242, -18.087], [-9.526, 5.148, -17.828], [-6.805, 5.144, -17.889], [-11.007, 2.299, -17.17], [-5.467, 2.281, -17.25], [-0.194, 2.298, -17.25], [-2.828, 0.879, -16.488], [-2.819, 3.669, -16.47], [-13.672, 0.973, -16.188], [-13.672, 4.009, -16.114], [-8.084, 3.715, -15.848], [-8.062, 0.762, -15.782], [-10.936, 5.099, -15.267], [-4.952, 5.15, -14.992], [-9.61, 2.222, -14.659], [-6.535, 2.257, -14.626], [-14.536, 2.513, -14.655], [-2.587, 2.207, -14.512], [-0.833, 5.061, -15.027], [-8.013, 5.11, -13.837], [-13.873, 5.662, -13.449], [-5.977, 2.81, -12.122], [-9.871, 2.666, -12.138], [-4.036, 4.505, -12.081], [-11.86, 4.3, -11.979], [-2.09, 2.82, -12.057], [-14.053, 2.877, -11.918], [-0.072, 4.443, -11.946], [-7.994, 4.36, -11.703], [-5.991, 1.334, -10.04], [-10.001, 1.291, -10.013], [-13.989, 1.19, -10.045], [-2.04, 1.306, -10.022], [-4.036, 5.668, -10.042], [-11.93, 5.607, -10.003], [-0.073, 5.689, -9.964], [-7.981, 5.785, -9.86], [-14.009, 2.825, -8.044], [-5.976, 2.863, -8.019], [-10.004, 2.859, -8.017], [-2.025, 2.85, -8.022], [-4.0, 4.426, -7.998], [-12.013, 4.384, -7.978], [-7.994, 4.395, -7.952], [-16.011, 4.383, -7.983], [-12.006, 0.0, -6.003], [-14.007, 1.308, -6.003], [-8.004, 0.0, -6.003], [-10.005, 1.308, -6.003], [-4.002, 0.0, -6.003], [-6.003, 1.308, -6.003], [0.0, 0.0, -6.003], [-2.001, 1.308, -6.003], [-12.006, 4.406, -4.002], [-14.007, 2.857, -4.002], [-8.004, 4.406, -4.002], [-10.005, 2.857, -4.002], [-4.002, 4.406, -4.002], [-6.003, 2.857, -4.002], [0.0, 4.406, -4.002], [-2.001, 2.857, -4.002], [-12.006, 0.0, -2.001], [-14.007, 1.308, -2.001], [-8.004, 0.0, -2.001], [-10.005, 1.308, -2.001], [-4.002, 0.0, -2.001], [-6.003, 1.308, -2.001], [0.0, 0.0, -2.001], [-2.001, 1.308, -2.001], [-12.006, 4.406, 0.0], [-14.007, 2.857, 0.0], [-8.004, 4.406, 0.0], [-10.005, 2.857, 0.0], [-4.002, 4.406, 0.0], [-6.003, 2.857, 0.0], [0.0, 4.406, 0.0], [-2.001, 2.857, 0.0], [-12.006, 0.0, 2.001], [-14.007, 1.308, 2.001], [-8.004, 0.0, 2.001], [-10.005, 1.308, 2.001], [-4.002, 0.0, 2.001], [-6.003, 1.308, 2.001], [0.0, 0.0, 2.001], [-2.001, 1.308, 2.001], [-12.006, 4.406, 4.002], [-14.007, 2.857, 4.002], [-8.004, 4.406, 4.002], [-10.005, 2.857, 4.002], [-4.002, 4.406, 4.002], [-6.003, 2.857, 4.002], [0.0, 4.406, 4.002], [-2.001, 2.857, 4.002], [-12.006, 0.0, 6.003], [-14.007, 1.308, 6.003], [-8.004, 0.0, 6.003], [-10.005, 1.308, 6.003], [-4.002, 0.0, 6.003], [-6.003, 1.308, 6.003], [0.0, 0.0, 6.003], [-2.001, 1.308, 6.003], [-4.001, 4.412, 7.964], [-10.014, 2.954, 7.947], [-15.997, 4.474, 8.06], [-7.979, 4.455, 8.058], [-6.007, 2.792, 7.98], [-14.012, 2.811, 7.988], [-12.036, 4.477, 8.071], [-1.972, 2.886, 8.013], [-3.788, 5.854, 9.842], [-0.279, 5.923, 10.014], [-8.162, 5.888, 10.075], [-11.811, 5.938, 10.094], [-9.968, 1.631, 10.077], [-5.924, 1.291, 10.122], [-14.069, 1.389, 10.148], [-2.075, 1.698, 10.225], [-13.944, 4.181, 11.083], [-6.08, 4.025, 11.077], [-3.018, 4.341, 12.014], [-0.496, 4.704, 12.42], [-11.636, 4.942, 12.56], [-8.281, 4.934, 12.565], [-9.912, 2.119, 12.994], [-15.43, 1.809, 13.014], [-4.425, 1.554, 13.0], [-7.17, 3.328, 13.907], [-12.59, 3.33, 13.939], [-12.541, 0.651, 14.056], [-7.24, 0.612, 14.025], [-1.78, 0.336, 14.057], [-1.802, 3.24, 14.173], [-4.57, 4.584, 15.05], [-15.076, 4.739, 15.092], [-9.911, 4.906, 15.025], [-3.212, 1.712, 15.836], [-5.828, 1.959, 15.85], [-13.898, 2.001, 15.906], [-8.533, 1.997, 15.871], [-11.232, 2.013, 15.906], [-0.496, 1.843, 15.959], [-1.842, 4.713, 16.879], [-12.521, 4.833, 16.957], [-7.192, 4.819, 16.845], [-15.112, 0.501, 17.877], [-9.863, 0.526, 17.781], [-4.563, 0.499, 17.812], [-15.163, 3.312, 17.893], [-9.864, 3.432, 17.777], [-4.529, 3.283, 17.837], [-1.837, 1.892, 18.723], [-12.466, 1.978, 18.793], [-7.263, 1.936, 18.717], [-0.502, 4.79, 19.669], [-11.151, 4.842, 19.798], [-5.918, 4.739, 19.665], [-13.828, 4.795, 19.825], [-8.564, 4.797, 19.715], [-3.158, 4.813, 19.623], [-15.135, 1.958, 20.717], [-9.87, 1.933, 20.808], [-4.551, 1.913, 20.586], [-12.442, 3.345, 21.694], [-7.282, 3.31, 21.587], [-1.825, 3.379, 21.56], [-12.472, 0.553, 21.69], [-7.274, 0.506, 21.585], [-1.808, 0.489, 21.577], [-15.192, 4.84, 22.49], [-9.877, 4.771, 22.731], [-4.522, 4.763, 22.272]]}}], "notes_on_the_results": {"notes": ["in cell 2 the two interfaces together are rich in the semiconductor's anions, as the search could choose among a face's endings and add atoms; a real contact with fewer to draw on could have another barrier", "in 2 of its 3 cells the two crystals have mixed, so the interface isn't abrupt: the barrier there is that of the mixed layer found, and not of the contact's own crystal and face, and the interface energy includes the heat of that reaction, as far as this thin cell and short search let it go", "the search could add or remove atoms at the chemical potentials given, as if from a reservoir, and the interface energy includes what that gained; had the two crystals been their only source, with pure elements left over or the alloy's proportions shifted, the same cells would give 0.60 J/m², or less if those elements reacted in turn"]}, "run_times": ["structure search with the learned potential PET-MAD, 3 runs (91 to 174 atoms): 490 to 845 s each on 16 vCPUs (AMD EPYC).", "r²SCAN relaxation in our DFT code, 3 runs (91 to 174 atoms): 92 to 908 s each on 16 vCPUs (AMD EPYC, Intel Xeon).", "r²SCAN single point in our DFT code (91 atoms): 656 s on 16 vCPUs (Intel Xeon).", "r²SCAN single point in our DFT code (162 atoms): 248 s on 16 vCPUs (AMD EPYC).", "r²SCAN single point in our DFT code (174 atoms): 167 s on 60 vCPUs (AMD EPYC)."]}